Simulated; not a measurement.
{"formula": "Mn5Co", "space_group": "C2/m", "property": "Bader charges", "method": {"name": "r²SCAN, with Bader's analysis of the density", "program": "our DFT code", "known_error": "In our tests on over 100 crystals, our DFT code's and VASP's mean charges of an element differed by 0.01 e in the median, and by about 0.3 e at most, in perchlorates, where our DFT code's match a calculation with all the electrons."}, "notes": ["Sites are numbered by element in the order of the structure's list, and are given only where an element's atoms differ by 0.05 e or more.", "A Bader charge is not an oxidation state: in a salt it's usually smaller, and in an alloy it also counts how the atoms share the space.", "Our own script averages the atoms' charges, and gives any maximum of the density on a bond between two like atoms of a non-metal or metalloid to those atoms.", "Electrons between the atoms, as in an electride, count as an atom's unless the density has a maximum there.", "The remaining notes are on the crystal's structure and ground state.", "r²SCAN puts the magnetic metals Cr, Fe and Co too low in energy beside many of their compounds, so one that has been made can seem unstable, most of all where that element is among its competing phases.", "r²SCAN can give a metal moments that are too large, or that the real one lacks, and can choose the wrong order.", "r²SCAN's large moments on Mn made several metals' volumes over 5% too large in our tests."], "caution": "The crystal's structure or ground state is in some doubt; see the notes after the results.", "structure": {"cell": {"a": 9.415, "b": 3.092, "c": 5.926, "beta": 108.18}, "sites": [["Mn", "2a", 0, 0, 0], ["Mn", "4i", 0.3364, 0, 0.1769], ["Mn", "4i", 0.3374, 0, 0.66], ["Co", "2c", 0, 0, 0.5]], "relaxed_in": "r²SCAN", "starting_structure": "a calculated one from the Alexandria database"}, "values": {"mean_charges_e": {"Mn": 0.12, "Co": -0.6}, "charges_of_unlike_sites_e": {"Mn1": 0.02, "Mn2": 0.15, "Mn3": 0.13}, "mean_basin_volumes_Å3": {"Mn": 13.5, "Co": 14.4}}, "ground_state": {"method": "r²SCAN", "program": "our DFT code", "energy_above_hull_meV_per_atom": 24, "magnetic_order": "antiferromagnetic"}, "notes_on_the_results": {"notes": ["The remaining notes are on the crystal's structure and ground state.", "The crystal's relaxation moved far from the starting structure.", "The crystal's relaxation began in space group Cm with 6 atoms in the primitive cell, and ended within 0.03 Å of the higher symmetry of space group C2/m."]}, "run_times": {"this_property": ["Our DFT code, r²SCAN single point with Bader charges (12 atoms, 540 k-points, spin-polarised): 89 s on 16 vCPUs (AMD EPYC)."]}}